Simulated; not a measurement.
{"formula": "GaSe", "space_group": "R3m", "property": "band gap's change with temperature", "method": {"name": "the non-adiabatic theory of Allen, Heine and Cardona, with r²SCAN's electrons and harmonic phonons from displaced atoms in a supercell", "program": "VASP 6.6.1, with our DFT code for the Born charges, the electronic permittivity and the expansion's effect on the gap; UPET 0.3.1 for the learned potentials; phonopy 4.13.0 to test the phonons; and our own scripts for the force constants, the longest polar waves, Fröhlich's estimate and the expansion", "known_error": "In our tests on tetrahedral group IV, III–V and II–VI semiconductors, 12 slopes near 300 K were typically 12% off measurement, mostly too gentle, and 15 zero-point shifts 40% off (most against the values in Miglio et al., arXiv:2011.12765), mostly too large in size, but other crystals may err far more: in LiH the method missed nearly all of the gap's measured fall from 0 to 300 K."}, "notes": ["The thermal expansion is by the quasi-harmonic approximation to first order, in the learned potential PET-OMAD, on a structure that the potential relaxed and DFT didn't. Its strains are put on the cell that is given, and DFT gives their effect on the gap.", "That expansion may be far off, as the learned potential that gives it has no dispersion, which layers, chains and molecules need.", "The phonons were calculated in one supercell, of 108 atoms and with one wave vector for its electrons, and interpolated to a mesh of 28×28×28, with a correction for longer polar waves.", "The interpolation has the atoms' dipoles but not their quadrupoles, which overstates the piezoelectric coupling to sound, and can steepen the gap's fall by a few hundredths of a meV/K.", "Each shift, and each change of the cell, is from the static crystal, whose atoms are at rest. A band edge's shift is positive upward in energy. The edges' wave vectors are the ground state's, and a real or warm crystal may order its valleys otherwise. Excitons, spin–orbit coupling and the phonons' anharmonicity are left out.", "The vibrations are calculated without rVV10, in the cell that was relaxed with it.", "In our tests on layered HfS₂ and MoSe₂, the gap's fall from 0 to 300 K at a fixed lattice was a fifth and a half of the measured one (PMC9502516 and PMC8978178), and the expansion made both misses larger.", "Fröhlich's binding, αħω, is what the field of the polar phonons alone would give a carrier at its band edge, and is only for comparison. Its mass is the square of the mean of √m over directions and over the edge's bands, a polar phonon's energy from the edge.", "A band edge's k is in the reciprocal vectors of the cell that is given.", "The remaining notes are on the crystal's structure and ground state.", "The gap in r²SCAN+rVV10 is typically 20 to 30% too narrow, by our tests."], "caution": "Some of these results are doubtful; see the notes after them.", "structure": {"cell": {"a": 3.755, "c": 24.095}, "sites": [["Ga", "3a", 0, 0, 0], ["Ga", "3a", 0, 0, 0.1009], ["Se", "3a", 0, 0, 0.2853], ["Se", "3a", 0, 0, 0.4823]], "relaxed_in": "r²SCAN+rVV10", "starting_structure": "a calculated one from the Materials Project"}, "values": {"slope_at_300_K_meV_per_K": null, "zero_point_shift_meV": null, "shift_at_300_K_meV": null}, "ground_state": {"method": "r²SCAN+rVV10", "program": "our DFT code", "energy_above_hull_meV_per_atom": 0, "band_gap_eV": 1.43, "magnetic_order": "none"}, "notes_on_the_results": {"notes": ["No value is given.", "In r²SCAN a phonon branch is imaginary or nearly so between the wave vectors that were calculated.", "Either the crystal is close to a distortion or the interpolation fails, and harmonic averages can't be trusted.", "The run's numbers follow all the same, and may be far off.", "At a fixed lattice, zero-point motion moves the valence edge (at the zone-boundary point k = (0, 0, 1.5)) by +20 meV and the conduction edge (at the zone-boundary point k = (0, 0, 1.5)) by −36, and so the gap by −56.", "At 300 K these are +34, −115 and −150 meV.", "For comparison, the long-range field of polar phonons alone would bind a hole by 16 meV (α = 0.53, with ⟨√m⟩² = 0.54 electron masses), and an electron by 8 meV (α = 0.26, with ⟨√m⟩² = 0.15 electron masses).", "That is Fröhlich's αħω, with ε∞ = 6.9, ε₀ = 8.9 and a mean polar phonon of 31 meV.", "The phonons' mean energy is 20 meV.", "The atoms' root mean square displacements along one axis at 0 and 300 K are, in pm: Ga 4.5 and 11.4; Se 4.3 and 11.1.", "The expansion changes the volume by −0.12% at 0 K and −1.07% at 300 K, by which temperature it has changed a by +0.43% and c by −1.91%.", "That would move the gap by −65 meV at 0 K and −216 meV at 300 K, with a slope of −0.671 meV/K.", "At a fixed lattice, the gap changes by −0.418 meV/K near 300 K.", "With that expansion, which is itself unsure, the gap's shifts at 0 and 300 K would be −121 and −366 meV, with a slope of −1.089 meV/K.", "None of these shifts is settled.", "Halving that mesh moves the shifts at 0 and 300 K by 4 and 1 meV, and the slope by 0.01 meV/K.", "Some phonons come out imaginary or next to zero from the interpolation, and the imaginary ones are left out.", "In VASP's runs for the vibrations, the gap between the wave vectors of the ground state's edges is 1.43 eV before any shift.", "The modes that slide and bend the layers are therefore rough, and so is the slope, which they feed."]}, "run_times": {"this_property": ["Our DFT code, r²SCAN single point (4 atoms, 256 k-points): 3 s on 4 vCPUs (AMD EPYC).", "Our DFT code, r²SCAN DFPT permittivity and Born charges with their ground state (4 atoms, 256 k-points, 1,176-point k-mesh for the field's response in a reduced basis): 5.2 min on 4 vCPUs (AMD EPYC).", "The learned potential PET-OMAD, relaxation, and quasi-harmonic phonons in supercells (4-atom unit cell): 37 s on 4 vCPUs (AMD EPYC).", "Our DFT code, r²SCAN+rVV10 single point, 4 runs (4 atoms, 400 k-points): 7 to 11 s each on 4 vCPUs (AMD EPYC), summing to 36 s.", "Our DFT code, r²SCAN+rVV10 single point with band energies, 7 runs (4 atoms, 100 k-points): from 6 s (bands at 18 k-points) to 10 s (bands at 46 k-points) on 4 vCPUs (AMD EPYC), summing to 51 s."]}}